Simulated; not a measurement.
{"formula": "CaAuP", "space_group": "P6_3/mmc", "property": "orbital make-up of the electronic states", "method": {"name": "r²SCAN, with Löwdin's projections of the states", "program": "our DFT code", "known_error": "In our tests on 61 crystals, our DFT code and VASP agreed within 0.05 eV on a centre and 1 point on a share nine times in ten, but another choice of orbitals often changes a share by 10 to 60% of itself, and typically moves a centre by 0.1 eV, or by 0.3 for an early metal's d and 0.7 for a metal's p."}, "notes": ["Our DFT code projects the states on free atoms' orbitals, made orthogonal by Löwdin's method, and our own script averages over energy, so counts and shares are approximate.", "A shell's centre is the mean energy of the middle 80% of its filled states, over all its element's atoms, and its marks are the means around their 10% and 90% points. Its count includes its share of the bonds, so a formally empty shell has one too.", "Energies are from the Fermi level, and states are counted down to −12 eV, or −17 for P 3p. A shell may have gaps between its marks, so its centre is a mean and needn't be a level. Weight in a distant band can pull a mark far out, and the centre too.", "Densities of states are of both spins, and are converged to about 5%, except beside narrow peaks and in dips. Those at the Fermi level are averaged over about 0.1 eV, so beside a steep edge they take in its tail.", "The rest of the states lies in shells that aren't named, such as most elements' outer s, or in no orbital, as between the atoms. Most metals' empty p shells aren't projected on, so their neighbours' counts and shares take in part of that weight.", "The empty d shell of Ca is projected on for the shares, and not for the counts.", "The d shell of Ca is wide enough to take in part of the neighbours' states, so its weight at the Fermi level can be too high.", "These states are calculated without spin–orbit coupling, which would split Au 5d."], "structure": {"cell": {"a": 4.263, "c": 7.93}, "sites": [["Ca", "2a", 0, 0, 0], ["Au", "2c", "1/3", "2/3", 0.25], ["P", "2d", "1/3", "2/3", 0.75]], "relaxed_in": "r²SCAN", "starting_structure": "a measured one from the Crystallography Open Database"}, "values": {"filled_shells": {"Au 5d": {"electrons_per_atom": 9.6, "centre_eV": -5.99, "lower_mark_eV": -7.2, "upper_mark_eV": -4.1}, "P 3p": {"electrons_per_atom": 4.5, "centre_eV": -4.04, "lower_mark_eV": -7.4, "upper_mark_eV": -1.8}}, "states_at_the_fermi_level_per_eV_per_atom": 0.053, "mean_states_per_eV_per_atom_in_ranges_from_the_fermi_level": {"−1.5 to 0 eV": 0.084, "−0.3 to 0 eV": 0.024, "0 to 0.3 eV": 0.29, "0 to 1.5 eV": 0.43}, "shares_at_the_fermi_level_percent": {"Ca 3d": 50, "P 3p": 14, "Au 5d": 5, "the rest": 31}, "states_at_the_fermi_level_per_eV_per_atom_of_its_element": {"Ca 3d": 0.079, "Au 5d": 0.007, "P 3p": 0.023}}, "ground_state": {"method": "r²SCAN", "program": "our DFT code", "energy_above_hull_meV_per_atom": 0, "magnetic_order": "none"}, "notes_on_the_results": {"notes": ["Within 1.5 eV of the Fermi level the density of states, per eV and atom and averaged over about 0.1 eV, is highest (0.67) at +0.65 eV. It stays above half of that from +0.18 to +1.18 eV. Within 1.5 eV of the Fermi level it is lowest (0.024) at −0.10 eV."]}, "run_times": {"this_property": ["Our DFT code, r²SCAN single point with density of states, 2 runs (6 atoms, 500 k-points, 2,916-point k-mesh for the density of states): 11 to 30 s each on 4 vCPUs.", "Of these, the runs added for the analysis of the shells used 2.0 vCPU-minutes.", "Of these, the runs added for the analysis of the Fermi level used 44 vCPU-seconds."]}}